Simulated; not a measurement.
{"formula": "SnGe3O8", "space_group": "Immm", "property": "lattice thermal conductivity", "of": {"temperature_K": 300}, "method": {"name": "the phonons' Boltzmann equation with three-phonon, four-phonon and isotope scattering, and wave-like tunnelling between branches, on forces from r²SCAN", "program": "The DFT code, phono3py 4.13 and FourPhonon 1.3, with our own scripts for the force constants", "known_error": "In our test of r²SCAN near 300 K on 44 crystals that are bonded in three dimensions, it lay typically 13% above single crystals' measured values and 50% above polycrystals', and one in ten was off by a factor of 2."}, "notes": ["The conductivity is the ordered model's. Scattering by disorder is left out, so the disordered alloy's may be several times lower, above all where it mixes unlike masses.", "The conductivity is a mean over directions, for the perfect lattice as it is at 0 K, whether or not that survives to this temperature.", "The force constants were fitted to the forces in 118 randomly displaced supercells, with Born charges found by perturbation theory with r²SCAN.", "The strongest bonds set the cubic forces' share, which says little of a loosely held atom.", "The carriers' medians are weighted by the heat that each mode carries, and that of the free path needn't be the product of the other two. These medians follow whichever modes still carry the heat, so more scattering can raise them.", "Branches are counted from the lowest at each wavevector.", "The phonons' mesh has 686 wavevectors, and a listed mode's share of the heat is that of all its equivalent wavevectors together. The modes nearest Γ also stand for the longer waves that the mesh misses, so their shares, and those of the lowest frequencies, depend on the mesh.", "Tunnelling between branches is in the conductivity, and is left out of the shares of the heat and of the medians. Tunnelling isn't calculated again for any figure in grains, with one isotope or without four-phonon scattering.", "The grains' walls are taken to scatter every phonon.", "Wavevectors q are in the reciprocal axes of the conventional cell.", "The values leave out spin–orbit coupling.", "The remaining notes are on the crystal's structure and ground state.", "The gap of an oxide of Zn, Cd, In or tetravalent Sn in r²SCAN is often half the real one."], "values": {"conductivity_W_per_m_K": 23, "conductivity_by_axis_W_per_m_K": {"a": 29, "b": 23, "c": 16}, "isotopically_pure_conductivity_W_per_m_K": 24, "conductivity_in_100_nm_grains_W_per_m_K": 13, "lattice_thermal_diffusivity_mm2_per_s": 7.8, "isochoric_heat_capacity_MJ_per_m3_K": 2.9, "heat_carriers": {"median_free_path_nm": 47, "median_speed_km_per_s": 4.1, "median_lifetime_ps": 10, "percent_of_heat_capacity_that_carries_half_the_heat": 1.4}, "frequency_below_which_heat_is_carried_cm-1": {"50%": 104, "90%": 273}, "percent_of_heat_by_frequency_cm-1": {"0 to 50": 17, "50 to 100": 29, "100 to 150": 20, "150 to 200": 12, "200 to 250": 10, "250 to 300": 4, "300 to 350": 3, "350 to 400": 3, "over 400": 3}, "percent_of_heat_by_branch": {"1": 26, "2": 22, "3": 18, "4": 4, "5": 6, "6": 4, "7 to 36": 21}, "modes_that_carry_the_most_heat": [{"branch": 3, "at": "q = (1/7, 0, 0)", "equivalent_wavevectors": 2, "frequency_cm-1": 73, "speed_km_per_s": 9.0, "lifetime_ps": 58, "percent_of_heat": 4.1}, {"branch": 2, "at": "q = (1/7, 0, 0)", "equivalent_wavevectors": 2, "frequency_cm-1": 40, "speed_km_per_s": 4.8, "lifetime_ps": 140, "percent_of_heat": 2.8}, {"branch": 2, "at": "q = (0, 1/7, 0)", "equivalent_wavevectors": 2, "frequency_cm-1": 37, "speed_km_per_s": 4.9, "lifetime_ps": 140, "percent_of_heat": 2.8}, {"branch": 3, "at": "q = (1/7, 1/7, 1/7)", "equivalent_wavevectors": 8, "frequency_cm-1": 104, "speed_km_per_s": 8.0, "lifetime_ps": 18, "percent_of_heat": 2.8}, {"branch": 3, "at": "q = (1/7, 1/7, 0)", "equivalent_wavevectors": 4, "frequency_cm-1": 97, "speed_km_per_s": 8.5, "lifetime_ps": 25, "percent_of_heat": 2.5}, {"branch": 1, "at": "q = (1/7, 0, 1/7)", "equivalent_wavevectors": 4, "frequency_cm-1": 45, "speed_km_per_s": 4.4, "lifetime_ps": 90, "percent_of_heat": 2.5}, {"branch": 1, "at": "q = (0, 1/7, 0)", "equivalent_wavevectors": 2, "frequency_cm-1": 23, "speed_km_per_s": 3.1, "lifetime_ps": 230, "percent_of_heat": 1.7}, {"branch": 3, "at": "q = (0, 1/7, 0)", "equivalent_wavevectors": 2, "frequency_cm-1": 64, "speed_km_per_s": 8.4, "lifetime_ps": 30, "percent_of_heat": 1.7}], "heat_capacity_weighted_anharmonic_linewidth_percent_of_frequency": 1.1, "cubic_forces_at_classical_thermal_displacements_percent_of_harmonic": 11, "four_phonon_percent_of_heat_carrying_phonons_scattering": 4, "tunnelling_percent_of_conductivity": 2}, "structure": {"cell": {"a": 5.914, "b": 6.322, "c": 6.424}, "sites": [["Sn", "2a", 0, 0, 0], ["Ge", "2b", 0, 0.5, 0.5], ["Ge", "4f", 0.2527, 0.5, 0], ["O", "4i", 0, 0, 0.3144], ["O", "4j", 0.5, 0, 0.3107], ["O", "8n", 0.2667, 0.1998, 0]], "relaxed_in": "r²SCAN", "starting_structure": "an ordered model of a disordered alloy, made by putting other elements into a structure from the Materials Project or the Crystallography Open Database and relaxing it with the learned potential PET-OMat"}, "ground_state": {"method": "r²SCAN", "program": "dft", "energy_above_hull_meV_per_atom": 42, "magnetic_order": "none"}, "notes_on_the_results": {"notes": ["The conductivity would be 4% higher without four-phonon scattering, and 1% higher in the relaxation-time approximation.", "Our own correction for the longest sound waves, which phono3py's mesh samples poorly, gives 13% of the conductivity.", "A separate calculation of its harmonic spectrum, by frozen waves, found no imaginary mode at its own wavevectors."]}, "run_times": {"this_property": ["Drawing of randomly displaced supercells: 2 s on 4 vCPUs (AMD EPYC).", "r²SCAN single point, 46 runs (60 atoms): from 5 s (2×2×2 k-mesh) to 13 s (12 k-points) on 16 vCPUs (AMD EPYC), summing to 6.5 min.", "r²SCAN single point, 76 runs: from 10 s (36 atoms, 2×2×2 k-mesh) to 25 s (48 atoms, 12 k-points) on 4 vCPUs, summing to 20 min.", "r²SCAN DFPT permittivity and Born charges with their ground state (12 atoms, 5×5×5 k-mesh, 5×5×5 k-mesh for the density and further k-points of its own for the field's response): 19 s on 16 vCPUs (AMD EPYC).", "phono3py and FourPhonon, phonon Boltzmann transport with three-phonon scattering and randomly sampled four-phonon processes, after a fit of force constants to given forces (12 atoms, 686 three-phonon q-points): 4.0 min on 16 vCPUs (Intel Xeon).", "Together these used 4.3 vCPU-hours."]}}